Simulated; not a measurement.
{"property": "how strain changes a hop's barrier", "host": "fluorite-type NiSi2", "formula": "NiSi2", "defect": "Ge on a site of Si paired with a vacancy of Si", "symbol": "Ge_Si–v_Si", "method": "Plane-wave PAW DFT, in a supercell of 96 sites with 4×4×4 k-points, Methfessel–Paxton smearing of 0.2 eV and the defect's own symmetry, at 0 K and without vibrations, dispersion or spin–orbit coupling. The starts are the lowest form and the highest saddle of the lowest path for long-range travel that a search with elastic bands had found in r²SCAN, without strain and with an older build. That path keeps the vacancy within 3.9 Å of the guest. PBEsol relaxed the atoms to 0.005 eV/Å without strain, and to 0.01 at each strain of the series. The saddle, to twice those forces, came from a minimum-mode search on 2×2×2 k-points that tested its curvature and order once but not its ends, and was mostly followed by relaxations across that mode and our own Newton steps along it. r²SCAN and RPBE each moved the atoms again, without strain. Each method has its own lattice and elastic constants, and its cutoff's middle is 390 eV in PBEsol, 570 eV in r²SCAN and 390 eV in RPBE. Each relaxed cell was searched for lower electronic states of that symmetry. A strained one starts from the unstrained structure and magnetic order, so another form may come lower under strain. Dipoles come from the stress less the perfect supercell's, averaged over the defect's own symmetry.", "known_error": "This kind missed its check against measurements. The main methods missed five measured migration volumes, all small and four of them in metals, by 93% of their mean size on average, and one in its sign. PBEsol came within 15% on average of ten activation volumes of diffusion in Cu, Ag, Au and Al, but those are mostly the vacancy's formation. Five interstitials' anisotropies at rest in bcc metals came within 4% on average, though four were measured only as one range. No compound or saddle's anisotropy was checked. The k-mesh suits the barrier and the migration volume, in which its error mostly cancels, but is coarse for each state's own relaxation volume and dipole. ", "definitions": "Strain and stress are positive in tension. The conventional cell's a lies along x and its b in the plane of x and y, and tensors are listed as xx, yy, zz, yz, xz and xy. The elastic dipole is minus the formation energy's slope in the strain, with the atoms' chemical potentials fixed. The relaxation volume is that energy's slope in the pressure, where 1 Å³ is 6.24 meV/GPa. It's the crystal's change of volume at a fixed number of sites. An atom's listed neighbours are only its nearest, and may leave out bonds that are over about a tenth longer. So these volumes and the series leave out the new site that a vacancy's atom may take elsewhere, which its formation volume and enthalpy would include. The barrier is the saddle's energy over the lowest form's, which needn't lie beside it, and leaves out the defect's formation. The migration dipole is the saddle's less the mean over the lowest form's orientations, and a positive migration volume means that pressure raises the barrier. Under biaxial strain the crystal is a film on the named plane with a free face, and under uniaxial stress a bar along the named direction with free sides, both by linear elasticity. Slopes are for the printed orientation under each equivalent plane or direction. The series takes at each sign the one that lowers the energy most, as if the defect could turn, and does so for the form and the saddle separately, so it gives the easiest copy of this hop, which needn't be enough for long-range travel. The barrier's slopes hold only while a strain splits the lowest form's orientations by less than kT.", "notes": [], "host_crystal": {"space_group": "Fm-3m", "a_b_c_Å": {"PBEsol": [5.39, 5.39, 5.39], "r²SCAN": [5.386, 5.386, 5.386], "RPBE": [5.479, 5.479, 5.479]}, "volume_per_atom_Å3": {"PBEsol": 13.05, "r²SCAN": 13.02, "RPBE": 13.7}, "bulk_modulus_GPa": {"PBEsol": 160, "r²SCAN": 162, "RPBE": 138}, "elastic_constants_in_PBEsol_GPa": {"C11": 198, "C12": 141, "C44": 81}}, "lowest_form": {"structure_in_PBEsol": {"point_group_within_0.04_Å": "mm2", "in_words": "One Ge has 4 Ni at 2.35 to 2.47 Å, and lies 0.18 Å from a site of Si, which in the perfect crystal has 4 neighbours at a mean 2.33 Å. A site of Si, which in the perfect crystal has 4 neighbours at a mean 2.33 Å, is empty, with 4 Ni at 2.42 to 2.48 Å from its middle.", "nearest_atoms_Å": ["Ge 0.00 0.00 -1.26", "Ni 1.45 -1.45 -0.12", "Ni -1.45 1.45 -0.12", "Ni 1.40 1.40 2.65", "Ni -1.40 -1.40 2.65", "Ni -1.36 -1.36 -2.80", "Ni 1.36 1.36 -2.80"]}, "Bader_charges_and_volumes_in_PBEsol": "Ge +0.22 e and 16.0 Å³; the perfect host's Ni -0.98 e and 13.4 Å³; the perfect host's Si +0.49 e and 12.9 Å³", "elastic_dipole_eV": {"PBEsol": [-7.4, -7.4, -8.6, 0.0, 0.0, -0.8], "r²SCAN": [-7.5, -7.5, -8.9, 0.0, 0.0, -0.9], "RPBE": [-5.3, -5.3, -6.5, 0.0, 0.0, -0.9]}, "relaxation_volume_Å3": {"PBEsol": -7.8, "r²SCAN": -7.9, "RPBE": -6.6}}, "saddle": {"structure_in_PBEsol": {"point_group_within_0.04_Å": "1", "in_words": "One Ge has 4 Ni at 2.35 to 2.45 Å, and lies on a site of Si, which in the perfect crystal has 4 neighbours at a mean 2.33 Å. One Si lies between the sites, with 2 Ni at 2.13 to 2.14 Å. A site of Si, which in the perfect crystal has 4 neighbours at a mean 2.33 Å, is empty, with 4 Ni at 2.36 to 2.50 Å from its middle. A site of Si, which in the perfect crystal has 4 neighbours at a mean 2.33 Å, is empty, with 4 Ni at 2.34 to 2.54 Å from its middle.", "nearest_atoms_Å": ["Ge -1.99 -1.02 0.05", "Si 0.81 0.33 -0.17", "Ni 2.06 0.34 1.56", "Ni -0.88 0.39 -1.47", "Ni 1.96 -2.31 -1.31", "Ni -0.77 -2.44 1.49", "Ni 1.98 3.02 -1.32", "Ni -0.79 3.09 1.45", "Ni -3.46 0.36 1.42", "Ni -3.48 -2.40 -1.31"]}, "Bader_charges_and_volumes_in_PBEsol": "Ge +0.21 e and 15.5 Å³; Si +0.65 e and 15.1 Å³", "elastic_dipole_eV": {"PBEsol": [-5.5, -6.2, -4.5, -0.9, 1.3, 0.0], "r²SCAN": [-5.2, -5.6, -4.0, -0.9, 1.1, 0.0], "RPBE": [-3.5, -4.6, -2.5, -0.9, 1.3, -0.1]}, "relaxation_volume_Å3": {"PBEsol": -5.4, "r²SCAN": -4.9, "RPBE": -4.1}}, "hop": {"largest_moves_between_its_ends": "Si by (0.0, 2.5, 0.0) Å", "barrier_eV": {"PBEsol": 1.28, "r²SCAN": 1.43, "RPBE": 1.25}, "migration_dipole_eV": {"PBEsol": [2.3, 1.6, 3.3, -0.9, 1.3, 0.0], "r²SCAN": [2.8, 2.3, 4.0, -0.9, 1.1, 0.0], "RPBE": [2.2, 1.1, 3.2, -0.9, 1.3, -0.1]}, "migration_volume_Å3": {"PBEsol": 2.4, "r²SCAN": 3.0, "RPBE": 2.5}, "slopes_of_the_barrier": {"meV_per_%_of_biaxial_strain": {"(0 0 1)": {"PBEsol": 8, "r²SCAN": 5, "RPBE": 13}, "(0 1 0)": {"PBEsol": -33, "r²SCAN": -36, "RPBE": -39}, "(1 0 0)": {"PBEsol": -17, "r²SCAN": -25, "RPBE": -12}}, "meV_per_%_of_strain_under_uniaxial_stress": {"[1 0 0]": {"PBEsol": -2, "r²SCAN": -2, "RPBE": -4}, "[0 1 0]": {"PBEsol": 7, "r²SCAN": 4, "RPBE": 12}, "[0 0 1]": {"PBEsol": -17, "r²SCAN": -19, "RPBE": -19}}}, "classical_rates_with_an_assumed_prefactor_of_1e13_per_s": {"at_400_°C": {"log10_of_hops_per_s": {"PBEsol": 3.4, "r²SCAN": 2.3, "RPBE": 3.7}, "factor_at_1_GPa_of_pressure": {"PBEsol": 0.77, "r²SCAN": 0.72, "RPBE": 0.76}, "range_of_the_methods_in_decades": 1.3}}}, "agreement_of_the_methods": "Each of the defect's volumes and slopes has 3 methods. Of the 8 that aren't close to zero, they agree on every sign, and their range is a median 22% of the largest size.", "series_in_PBEsol": {"hydrostatic_pressure": {"volume_change_%": [-1.5, 0.0, 1.5], "pressure_GPa": [2.49, 0.0, -2.32], "lowest_form": {"mean_distance_from_Ge_to_its_4_nearest_Ni_Å": [2.393, 2.406, 2.42], "mean_distance_from_an_empty_site_of_Si_to_its_neighbours_Å": [2.432, 2.448, 2.464]}, "saddle": {"mean_distance_from_Ge_to_its_4_nearest_Ni_Å": [2.384, 2.398, 2.412], "mean_distance_from_an_empty_site_of_Si_to_its_neighbours_less_any_that_has_left_its_site_Å": [2.431, 2.447, 2.462]}, "barrier_eV": [1.32, 1.284, 1.247]}, "biaxial_strain_on_(0 0 1)_unless_another_is_named": {"strain_%": [-2.0, -1.0, 0.0, 1.0, 2.0], "stress_GPa": [-3.0, -1.44, 0.0, 1.37, 2.76], "volume_change_per_unit_strain": 0.57, "lowest_form": {"plane": ["(0 1 0)", "(0 1 0)", null, "(0 0 1)", "(0 0 1)"], "mean_distance_from_Ge_to_its_4_nearest_Ni_Å": [2.399, 2.402, 2.406, 2.414, 2.422], "mean_distance_from_an_empty_site_of_Si_to_its_neighbours_Å": [2.436, 2.442, 2.448, 2.454, 2.459]}, "saddle": {"plane": ["(0 0 1)", "(0 0 1)", null, "(0 1 0)", "(0 1 0)"], "mean_distance_from_Ge_to_its_4_nearest_Ni_Å": [2.391, 2.394, 2.398, 2.403, 2.408], "mean_distance_from_an_empty_site_of_Si_to_its_neighbours_less_any_that_has_left_its_site_Å": [2.429, 2.438, 2.447, 2.445, 2.444]}, "barrier_eV": [1.272, 1.282, 1.284, 1.264, 1.227]}, "uniaxial_stress_along_[1 0 0]_unless_another_is_named": {"strain_%": [-1.0, 0.0, 1.0], "stress_GPa": [-0.8, 0.0, 0.81], "volume_change_per_unit_strain": 0.17, "lowest_form": {"direction": ["[0 0 1]", null, "[1 0 0]"], "mean_distance_from_Ge_to_its_4_nearest_Ni_Å": [2.406, 2.406, 2.409], "mean_distance_from_an_empty_site_of_Si_to_its_neighbours_Å": [2.446, 2.448, 2.45]}, "saddle": {"direction": ["[0 1 0]", null, "[0 0 1]"], "mean_distance_from_Ge_to_its_4_nearest_Ni_Å": [2.396, 2.398, 2.4], "mean_distance_from_an_empty_site_of_Si_to_its_neighbours_less_any_that_has_left_its_site_Å": [2.441, 2.447, 2.447]}, "barrier_eV": [1.286, 1.284, 1.272]}}, "run_times": ["PBEsol relaxation and search for lower states of the perfect supercell, in the DFT code (96 atoms): 49 s on 16 vCPUs (AMD EPYC).", "PBEsol relaxation and search for lower states, in the DFT code (95 atoms): 206 s on 16 vCPUs (AMD EPYC).", "PBEsol relaxations and searches for lower states under strain of the perfect supercell, in the DFT code, 6 runs (96 atoms): 61 to 179 s each on 16 vCPUs (AMD EPYC).", "PBEsol relaxations and searches for lower states under strain, in the DFT code, 3 runs (95 atoms): 247 to 509 s each on 16 vCPUs (AMD EPYC).", "PBEsol saddle search, in the DFT code (95 atoms): 314 s on 16 vCPUs (AMD EPYC).", "PBEsol saddle search and search for lower states, in the DFT code (95 atoms): 549 s on 16 vCPUs (AMD EPYC).", "PBEsol saddle searches and searches for lower states under strain, in the DFT code, 3 runs (95 atoms): 758 to 1,591 s each on 16 vCPUs (AMD EPYC).", "r²SCAN relaxation and search for lower states of the perfect supercell, in the DFT code (96 atoms): 98 s on 16 vCPUs (AMD EPYC).", "r²SCAN relaxation and search for lower states, in the DFT code (95 atoms): 475 s on 16 vCPUs (AMD EPYC).", "r²SCAN saddle search and search for lower states, in the DFT code, in which at least one calculation stopped for want of memory (95 atoms): 469 s on 16 vCPUs (AMD EPYC).", "r²SCAN saddle search and search for lower states, in the DFT code (95 atoms): 472 s on 32 vCPUs (AMD EPYC).", "RPBE relaxation and search for lower states of the perfect supercell, in the DFT code (96 atoms): 31 s on 16 vCPUs (AMD EPYC).", "RPBE relaxation and search for lower states, in the DFT code (95 atoms): 224 s on 16 vCPUs (AMD EPYC).", "RPBE saddle search and search for lower states, in the DFT code (95 atoms): 554 s on 16 vCPUs (AMD EPYC)."]}